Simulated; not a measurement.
{"formula": "CsBeAsO4", "space_group": "Pna2_1", "property": "surface energy and band edges", "of": {"face": "(1 1 0)", "termination": "half a plane of O, with 2 Cs at 1.20 Å beneath it as cut"}, "method": {"name": "r²SCAN on a slab, with HSE06 for the band edges that are marked so", "program": "dft", "known_error": "In our tests on ten faces, ionisation energies were on average 0.4 eV off in HSE06 and 0.8 in r²SCAN, and up to 1.1 and 1.7 too low (MgO), and seven faces' affinities 0.3 and 0.4 eV off on average, and up to 0.9 and 1.2; the surface energy is untested."}, "notes": ["The band edges are the crystal's own, and leave out the face's states in the gap.", "The cut leaves half of one plane on each side, and a face that ends in a whole plane can have very different values.", "The cut breaks 15.0 Cs–O (3.03 to 3.64 Å) and 3.0 Be–O (1.64 Å) bonds per nm², for the two new faces together.", "The slab is bare and stoichiometric. A learned potential (PET-OMat) chose its cut and starting positions, from which r²SCAN relaxed it, with its middle held. A reconstruction may have been missed.", "The remaining notes are on the crystal's structure and ground state.", "The gap in r²SCAN is typically 20 to 30% too narrow, by our tests."], "caution": "Some of these results are doubtful; see the notes after them.", "values": {"surface_energy_J_per_m2": 0.38, "ionisation_energy_eV": 6.3, "electron_affinity_eV": 1.31, "ionisation_energy_hse06_eV": 7.16, "electron_affinity_hse06_eV": 1.0, "gap_at_face_eV": 4.09, "filled_surface_states_above_valence_top_eV": 0.78, "empty_surface_states_below_conduction_bottom_eV": 0.12, "tensile_surface_stress_averaged_over_directions_N_per_m": 0.3, "outer_atoms_move_out_from_slab_middle_A": {"O": -0.17}}, "structure": {"cell": {"a": 9.412, "b": 8.846, "c": 5.167}, "sites": [["Cs", "4a", 0.0061, 0.1826, 0], ["Be", "4a", 0.1706, 0.405, 0.4993], ["As", "4a", 0.1742, 0.5858, 0.9977], ["O", "4a", -0.0001, 0.6225, 0.9823], ["O", "4a", 0.2228, 0.4464, 0.7921], ["O", "4a", 0.2239, 0.538, 0.3003], ["O", "4a", 0.2416, 0.2445, 0.4081]], "relaxed_in": "r²SCAN", "starting_structure": "a measured one from the Crystallography Open Database", "slab": {"atoms": 84, "thickness_A": 19.3, "surface_cell": {"a": 5.17, "b": 12.92, "gamma": 90.0}}}, "ground_state": {"method": "r²SCAN", "program": "dft", "energy_above_hull_meV_per_atom": 0, "magnetic_order": "none"}, "notes_on_the_results": {"notes": ["The lowest of the face's empty states lies only 1.43 eV under the vacuum level, and so may reach well outside the face."]}, "run_times": {"this_property": ["The learned potential PET-OMat, first guess at the structure, which DFT may not use (28 atoms): 15 s on 4 vCPUs (AMD EPYC).", "The learned potential PET-OMat, screening and relaxations of candidate slabs, 4 runs: from 1.8 min (at most 128 atoms, 1 face) to 23 min (at most 128 atoms, 14 faces) on 16 vCPUs, summing to 32 min.", "r²SCAN relaxation in a fixed cell, 6 runs (8 k-points, cell with vacuum): from 44 s (56 atoms, 7 steps) to 1.8 min (84 atoms, 8 steps) on 16 vCPUs, summing to 6.6 min.", "r²SCAN single point, 6 runs: from 26 s (28 atoms, 36 k-points) to 2.7 min (56 atoms, 12 k-points, cell with vacuum) on 4 vCPUs, summing to 6.5 min.", "r²SCAN single point, 6 runs (cell with vacuum): from 22 s (56 atoms, 6 k-points) to 1.9 min (84 atoms, 12 k-points) on 16 vCPUs (Intel Xeon), summing to 5.2 min.", "r²SCAN single point with band energies, 3 runs (84 atoms, cell with vacuum): from 2.3 min (8 k-points, bands at 18 k-points) to 2.9 min (12 k-points, bands at 22 k-points) on 16 vCPUs (Intel Xeon), summing to 7.5 min.", "r²SCAN single point with band energies, 2 runs (28 atoms, bands at 1 k-point): 19 s (16 k-points) and 20 s (18 k-points) on 4 vCPUs (Intel Xeon).", "HSE06 single point with band energies (28 atoms, 18 k-points, bands at 1 k-point): 35 s on 16 vCPUs (Intel Xeon).", "HSE06 single point, 3 runs (56 atoms, cell with vacuum): from 96 s (3 k-points) to 1.9 min (6 k-points) on 16 vCPUs (Intel Xeon), summing to 5.3 min.", "Together these used 16 vCPU-hours.", "These runs were for 3 cuts of its faces together."]}}